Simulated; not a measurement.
{"formula": "RhAuZn4", "space_group": "Immm", "property": "orbital make-up of the electronic states", "method": {"name": "r²SCAN, with Löwdin's projections of the states", "program": "our DFT code", "known_error": "In our tests on 61 crystals, our DFT code and VASP agreed within 0.05 eV on a centre and 1 point on a share nine times in ten, but another choice of orbitals often changes a share by 10 to 60% of itself, and typically moves a centre by 0.1 eV, or by 0.3 for an early metal's d and 0.7 for a metal's p."}, "notes": ["Our DFT code projects the states on free atoms' orbitals, made orthogonal by Löwdin's method, and our own script averages over energy, so counts and shares are approximate.", "A shell's centre is the mean energy of the middle 80% of its filled states, over all its element's atoms, and its marks are the means around their 10% and 90% points. Its count includes its share of the bonds, so a formally empty shell has one too.", "In our tests against measurement (in arXiv:1505.05245 and arXiv:2007.11150), r²SCAN put the d states of Zn and Cd 1.6 to 3.2 eV too high.", "Energies are from the Fermi level, and states are counted down to −12 eV, or −17 for Zn 3d. A shell may have gaps between its marks, so its centre is a mean and needn't be a level. Weight in a distant band can pull a mark far out, and the centre too.", "Densities of states are of both spins, and are converged to about 5%, except beside narrow peaks and in dips. Those at the Fermi level are averaged over about 0.1 eV, so beside a steep edge they take in its tail.", "These states are calculated without spin–orbit coupling, which would split Au 5d."], "caution": "Some of these results are doubtful; see the notes after them.", "values": {"filled_shells": {"Rh 4d": {"electrons_per_atom": 8.8, "centre_eV": -2.4, "lower_mark_eV": -5.1, "upper_mark_eV": -1.3}, "Au 5d": {"electrons_per_atom": 9.7, "centre_eV": -5.38, "lower_mark_eV": -7.2, "upper_mark_eV": -3.4}, "Zn 3d": {"electrons_per_atom": 10.0, "centre_eV": -7.91, "lower_mark_eV": -8.5, "upper_mark_eV": -7.1}}, "states_at_the_fermi_level_per_eV_per_atom": 0.23, "mean_states_per_eV_per_atom_in_ranges_from_the_fermi_level": {"−1.5 to 0 eV": 0.31, "−0.3 to 0 eV": 0.23, "0 to 0.3 eV": 0.25, "0 to 1.5 eV": 0.24}, "shares_at_the_fermi_level_percent": {"Rh 4d": 31, "Au 5d": 4, "Zn 3d": 1, "the rest": 64}, "states_at_the_fermi_level_per_eV_per_atom_of_its_element": {"Rh 4d": 0.43, "Au 5d": 0.062, "Zn 3d": 0.004}}, "structure": {"cell": {"a": 4.183, "b": 5.477, "c": 7.427}, "sites": [["Rh", "2a", 0, 0, 0], ["Au", "2d", 0.5, 0, 0.5], ["Zn", "8l", 0, 0.2575, 0.3347]], "relaxed_in": "r²SCAN", "starting_structure": "a calculated one from the Alexandria database"}, "ground_state": {"method": "r²SCAN", "program": "our DFT code", "energy_above_hull_meV_per_atom": 73, "magnetic_order": "none"}, "notes_on_the_results": {"notes": ["Within 1.5 eV of the Fermi level the density of states, per eV and atom and averaged over about 0.1 eV, is highest (0.63) at the lower end of that range. Within 1.5 eV of the Fermi level it is lowest (0.18) at +1.45 eV.", "The rest of the states lies in shells that aren't named, such as most elements' outer s, or in no orbital, as between the atoms. At the Fermi level it is so large that the named shells are a poor description. Most metals' empty p shells aren't projected on, so their neighbours' counts and shares take in part of that weight."]}, "run_times": {"this_property": ["Our DFT code, r²SCAN single point with density of states (6 atoms, 11×11×11 k-mesh, 20×20×20 k-mesh for the density of states): 24 s on 16 vCPUs (AMD EPYC)."]}}